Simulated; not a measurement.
{"formula": "Ca3Ir2In3", "space_group": "Pnma", "property": "Mössbauer parameters", "of": {"nucleus": "193Ir"}, "method": {"name": "r²SCAN", "program": "dft", "known_error": "These runs use's own PAW data, which differ from the ground state's."}, "notes": ["Spin–orbit coupling is left out, which can move the gradients at and beside Ir and In. In our tests it moved some heavy elements' by next to nothing, and Bi's in Bi₂Se₃ by over half.", "Where the asymmetry is near 1, the signs and Vzz's axis say little."], "values": {"sites": {"Ir": {"isomer_shift_mm_per_s": 0.55, "quadrupole_splitting_mm_per_s": 2.1, "Vzz_1e21_V_per_m2": 11.8, "asymmetry": 0.98}}}, "structure": {"cell": {"a": 8.203, "b": 16.149, "c": 5.951}, "sites": [["Ca", "4c", 0.1799, 0.25, 0.1329], ["Ca", "8d", 0.0387, 0.1103, 0.5947], ["Ir", "8d", 0.1237, 0.6084, 0.886], ["In", "4c", 0.3365, 0.25, 0.6121], ["In", "8d", 0.1706, 0.0372, 0.1015]], "relaxed_in": "r²SCAN", "starting_structure": "a calculated one from the Alexandria database"}, "ground_state": {"method": "r²SCAN", "program": "dft", "energy_above_hull_meV_per_atom": 35, "magnetic_order": "none"}, "notes_on_the_results": {"notes": ["The parameters are for atoms at rest. Velocities are for the γ ray of 73 keV. The splitting has the sign of eQVzz, for the ground level's tabulated quadrupole moment Q of +751 mb (Stone, IAEA, INDC(NDS)-0833, 2021).", "At Ir the asymmetry is so near 1 that the quadrupole splitting and Vzz have no sign.", "By Löwdin's projections in the DFT code, Ir's d orbitals hold 8.29 electrons, and dxy + dx²−y² − (dxz + dyz)/2 − dz² is −0.08, with z along the axis of Vzz. These counts move charge from anions to cations, so they compare only between sites with like neighbours, and to about 0.03 electron. A positive imbalance makes Vzz more positive, but uneven p orbitals, which aren't counted, often outweigh it.", "The isomer shift is against Ir metal, from the density at the nucleus by a straight line that is fitted to the measured shifts of 7 sites. So few sites make the known error itself unsure, and five of them are complex ions, which we calculated in salts of our own choice."]}, "run_times": {"this_property": ["r²SCAN single point with electric field gradients (32 atoms, 140 k-points): 1.8 min on 4 vCPUs (Intel Xeon).", "r²SCAN single point with electric field gradients on a coarser k-mesh as a check (32 atoms, 64 k-points): 89 s on 4 vCPUs (Intel Xeon).", "r²SCAN single point (32 atoms, 126 k-points): 85 s on 16 vCPUs (Intel Xeon).", "Together these used 36 vCPU-minutes."]}}